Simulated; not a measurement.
{"formula": "PtAu", "space_group": "R-3m", "property": "electric field gradients and quadrupole couplings", "method": {"name": "r²SCAN", "program": "dft", "known_error": "These runs use's own PAW data, which differ from the ground state's."}, "notes": ["The gradients are for atoms at rest. Vzz is the tensor's principal value of largest size. A coupling is the size of eQVzz/h, for the isotope's tabulated quadrupole moment Q (Stone, IAEA, INDC(NDS)-0833, 2021).", "Spin–orbit coupling is left out, which can move the gradients at and beside Pt and Au. In our tests it moved some heavy elements' by next to nothing, and Bi's in Bi₂Se₃ by over half.", "We haven't compared a gradient at Pt with measurement, so the known error doesn't cover it."], "caution": "Some of these results are doubtful; see the notes after them.", "values": {"sites": {"Pt": {"Vzz_1e21_V_per_m2": -7.69, "asymmetry": 0.0}, "Au": {"Vzz_1e21_V_per_m2": -2.97, "asymmetry": 0.0, "Vzz_axis": "along c", "isotope": "197Au", "quadrupole_coupling_size_MHz": 39.3, "highest_NQR_line_MHz": 19.6}}}, "structure": {"cell": {"a": 2.823, "c": 14.176}, "sites": [["Pt", "3a", 0, 0, 0], ["Au", "3b", 0, 0, 0.5]], "relaxed_in": "r²SCAN", "starting_structure": "a calculated one from the Materials Project"}, "ground_state": {"method": "r²SCAN", "program": "dft", "energy_above_hull_meV_per_atom": 24, "magnetic_order": "none"}, "notes_on_the_results": {"notes": ["By Löwdin's projections in the DFT code, Au's d orbitals hold 9.73 electrons, and dxy + dx²−y² − (dxz + dyz)/2 − dz² is +0.02, with z along the axis of Vzz. These counts move charge from anions to cations, so they compare only between sites with like neighbours, and to about 0.03 electron. A positive imbalance makes Vzz more positive, but uneven p orbitals, which aren't counted, often outweigh it.", "The gradient at Pt is what is left of large parts that cancel.", "The gradient at Au is less sure than the known error says. Those of linear gold(I) were 11 to 38% too small, and those of square-planar gold(III) up to 1.9 mm/s off, most of all where the measured one is near zero.", "At Pt, a coarser mesh of k-points may change the gradient by up to a quarter, or by 0.04 × 10²¹ V/m² where it is small.", "The remaining notes are on the crystal's structure and ground state.", "Learned potentials relaxed some other structures of this formula and put them higher, and DFT didn't calculate them, so one may still be lower."]}, "run_times": {"this_property": ["r²SCAN single point with electric field gradients (2 atoms, 32,000 k-points): 38 s on 4 vCPUs (Intel Xeon).", "r²SCAN single point with electric field gradients on a coarser k-mesh as a check (2 atoms, 13,500 k-points): 34 s on 4 vCPUs (Intel Xeon).", "r²SCAN single point (2 atoms, 6,912 k-points): 12 s on 4 vCPUs (AMD EPYC).", "Together these used 5.6 vCPU-minutes."]}}